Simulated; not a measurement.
{"formula": "BaNd2CuO5", "space_group": "P4/mbm", "property": "relaxed structure and ground state", "method": {"name": "r²SCAN", "program": "our DFT code", "in_general": "The crystal is relaxed with density functional theory in our DFT code, a plane-wave PAW code, using r²SCAN, a meta-GGA functional, with spin. DFT starts from a learned potential's guess (PET-MAD or PET-OMat) where that lies near the starting structure, and from the starting structure too where the guess goes far. A few collinear magnetic orders are tried wherever a moment survives, and the relaxation keeps the starting symmetry unless such an order lowers it. All this is at 0 K, for perfectly ordered crystals, without zero-point energy, spin–orbit coupling, a Hubbard U or long-range dispersion forces.", "caveats": ["Holding 4f in the core leaves false steps in formation energy. Beyond La's own error against measurement, our sesquioxides in plain r²SCAN are bound too weakly by 0.4 eV for each Pr, 0.25 for Nd and 0.1 for Sm, and too strongly by up to 0.1 for Tb to Er and 0.2 for Tm.", "The steps are smaller in alloys. The energy above competing phases mostly cancels these steps. A frozen 4f shell overstates the lanthanides' contraction. In our r²SCAN tests against measured cells, insulators' volumes were typically 2% too large with Pr or Nd and 1 to 2% too small with Dy to Tm, against 0.5% too large with Y, La or Lu.", "Our PAW files hold the 4f electrons of Nd in the core, as those of a trivalent ion, so its 4f moments and levels are left out unless a method treats that shell by name."]}, "notes": ["Nd is calculated as trivalent, with its 4f electrons held in the core, so their moment and levels are left out. Its PAW file is pslibrary's, regenerated by Quantum ESPRESSO 7.5's atomic code with an added f projector that was set by agreement with VASP.", "Holding 4f in the core leaves false steps in formation energy. Beyond La's own error against measurement, our sesquioxides in plain r²SCAN are bound too weakly by 0.4 eV for each Pr, 0.25 for Nd and 0.1 for Sm, and too strongly by up to 0.1 for Tb to Er and 0.2 for Tm. Gd's and Lu's, with 4f in the valence, are 0.15 and 0.2 too weak on that scale. The steps are smaller in alloys. The energy above competing phases mostly cancels these steps. A frozen 4f shell overstates the lanthanides' contraction. In our r²SCAN tests against measured cells, insulators' volumes were typically 2% too large with Pr or Nd and 1 to 2% too small with Dy to Tm, against 0.5% too large with Y, La or Lu."], "structure": {"cell": {"a": 6.72, "c": 5.824}, "sites": [["Ba", "2a", 0, 0, 0], ["Nd", "4h", 0.1723, 0.6723, 0.5], ["Cu", "2d", 0, 0.5, 0], ["O", "2b", 0, 0, 0.5], ["O", "8k", 0.3612, 0.8612, 0.2413]], "relaxed_in": "r²SCAN", "starting_structure": "a measured one from the Crystallography Open Database", "before_relaxation": {"space_group": "P4/mbm", "cell": {"a": 6.703, "c": 5.819}, "sites": [["Ba", "2a", 0, 0, 0], ["Nd", "4h", 0.1739, 0.6739, 0.5], ["Cu", "2d", 0, 0.5, 0], ["O", "2b", 0, 0, 0.5], ["O", "8k", 0.362, 0.862, 0.237]]}}, "values": {"volume_Å3_per_atom": 14.61, "density_g_per_cm3": 7.19, "formation_energy_eV_per_atom": -2.863, "band_gap_eV": 1.54, "least_direct_gap_eV": 2.48, "magnetic_order_without_4f_moments": "ferromagnetic", "net_spin_moment_without_4f_moments_μB_per_formula_unit": 1.0, "largest_atomic_spin_moment_without_4f_moments_μB": 0.61}, "measured": ["Measured at an unlisted temperature: a = 6.703 Å and c = 5.819 Å (Monatshefte für Chemie 117, 465, 1986; COD 2002119). The relaxed volume is 0.6% larger. In the measured cell, the relaxed fractional coordinates put every atom within 0.03 Å of its measured place."], "notes_on_the_results": {"notes": ["Relaxed BaNd₂CuO₅: space group P4/mbm, 18 atoms in the primitive cell, 14.61 Å³ per atom, 7.19 g/cm³", "Neighbours: Ba has 10 O (2 at 2.91 and 8 at 2.96 Å). Nd has 8 O (2 at 2.34, 2 at 2.49 and 4 at 2.59 Å). Cu has 4 O at 1.93 Å [CuO₄ square, angles 86 to 94°]. O1 has 4 Nd at 2.49 Å and 2 Ba at 2.91 Å. O2 has 1 Cu at 1.93 Å, 3 Nd (1 at 2.34 and 2 at 2.59 Å) and 2 Ba at 2.96 Å. The shortest Nd–Nd distance is 3.28 Å, Nd–Cu 3.34 Å, Ba–Cu 3.36 Å and Ba–Nd 3.83 Å.", "Formation energy: −2.863 eV per atom, from bcc Ba (space group Im-3m), double hcp Nd (space group P6_3/mmc), fcc Cu (space group Fm-3m) and O₂ molecules.", "Magnetism: undecided, since the lowest states are too close to rank with confidence. One has opposed spins and no net moment, and the results here are for another, which is ferromagnetic, with a net moment of 1.00 μB per formula unit (μ₀M = 0.089 T). The moments within atomic spheres, whose radii are about 0.4 of each atom's shortest bond and so grow with it, are Cu 0.61, O2 0.10 μB. Nd's 4f moment is left out, since its 4f electrons are held in the core.", "No state is clearly lower than this one, of those found from nine collinear starts. On the structure relaxed from parallel spins, rougher runs with fewer k-points give the states these energies in meV per Cu, by the share of Cu–Cu pairs that are opposed: all at 4.75 Å, all at 5.82 Å and none at 6.72 Å, −0.2; parallel, 0; half at 4.75 Å, all at 5.82 Å and all at 6.72 Å, +0.4; half at 4.75 Å, none at 5.82 Å and half at 6.72 Å, +0.5. With the full k-points, and relaxed only where that promised a gain, the best other state lies 0.2 meV per Cu lower. That is within these runs' error, and here parallel spins are shown. The gap depends on the order: in r²SCAN and on the same k-points, the other state, with opposed spins and no net moment, has a gap that is 0.13 eV wider. The list leaves out further states, from +0.6 up.", "Band gap (r²SCAN): 1.54 eV, from the top of the valence bands at M in the majority spin to the bottom of the conduction bands at a point near k = (0.3, 0.27, 0.5) in the other. The least direct gap within one spin is 2.48 eV, at a point near k = (0.22, 0.22, 0.31). Here k is in the reciprocal axes of the conventional cell."]}, "run_times": {"this_calculation": ["The learned potential PET-OMat, first guess at the structure, which DFT may not use (18 atoms): 7 s on 4 vCPUs (AMD EPYC).", "Our DFT code, r²SCAN single point, 13 runs: from 5 s (18 atoms, 24 k-points, light settings) to 28 s (36 atoms, 12 k-points, spin-polarised, light settings) on 4 vCPUs, summing to 3.5 min.", "Our DFT code, r²SCAN single point (36 atoms, 72 k-points, spin-polarised): 70 s on 16 vCPUs (Intel Xeon).", "Our DFT code, r²SCAN relaxation (18 atoms, 36 k-points, spin-polarised, 6 steps): 11 s on 16 vCPUs (Intel Xeon).", "Our DFT code, r²SCAN single point with band energies, 4 runs (18 atoms, 144 k-points, spin-polarised): from 11 s (bands at 31 k-points) to 47 s (bands at 44 k-points) on 16 vCPUs, summing to 1.7 min.", "Together these used 63 vCPU-minutes."]}}